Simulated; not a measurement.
{"formula": "CoFeO(PO4)", "space_group": "Pnma", "property": "band gap", "method": {"name": "HSE06, without phonons or spin–orbit coupling", "program": "dft", "known_error": "In our tests on 44 magnetic insulators of 3d metals, HSE06 missed the measured gap, mostly an edge of absorption, by 0.7 eV on average, and was usually too wide."}, "notes": ["HSE06's band edges were sought on its k-mesh, at points where the ground state's bands lie at or near their edges, and where its own levels pointed to a narrower gap. So a place that symmetry doesn't fix is usually taken from those bands, and is only rough.", "Excitations within a partly filled d shell can absorb light far below this gap.", "Coordinates of k are in the reciprocal axes of the conventional cell.", "The remaining notes are on the crystal's structure and ground state.", "r²SCAN+U can choose the wrong magnetic order, or give one to a crystal that really has none."], "values": {"band_gap_eV": 3.2, "gap_type": "indirect, but nearly direct", "valence_top_at": "zone-boundary point k = (0.5, 0, 0.5)", "conduction_bottom_at": "near k = (0.5, 0.27, 0.5)", "least_direct_gap_eV": 3.22, "least_direct_gap_at": "zone-boundary point k = (0.5, 0, 0.5)", "sizes_of_the_largest_moments_within_atomic_spheres_μB": {"Fe": 3.94, "Co": 2.62}}, "structure": {"cell": {"a": 7.251, "b": 6.474, "c": 7.474}, "sites": [["Co", "4a", 0, 0, 0], ["Fe", "4c", 0.1486, 0.25, 0.2879], ["P", "4c", 0.3751, 0.25, 0.8625], ["O", "4c", 0.0489, 0.25, 0.5248], ["O", "4c", 0.201, 0.25, 0.9821], ["O", "4c", 0.4002, 0.25, 0.3527], ["O", "8d", 0.1299, 0.5587, 0.2398]], "relaxed_in": "r²SCAN+U (U = 2.3 eV on Co and 2.5 eV on Fe)", "starting_structure": "a measured one from the Crystallography Open Database"}, "ground_state": {"method": "r²SCAN+U", "program": "dft", "energy_above_hull_meV_per_atom": 0, "band_gap_eV": 2.32, "magnetic_order": "antiferromagnetic"}, "notes_on_the_results": {"notes": ["At their nearest, the two edges' k-points lie 0.26 Å⁻¹ apart."]}, "run_times": {"this_property": ["HSE06 single point with band energies (32 atoms, 36 k-points, bands at 9 k-points, spin-polarised): 4.0 min on 16 vCPUs (AMD EPYC)."]}}